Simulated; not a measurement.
{"formula": "Ag2Mo2O7", "space_group": "P-1", "property": "point defect", "of": {"defect": "Cl on O's site", "site": ["O", "2i", 0.1669, 0.0537, 0.6667]}, "method": {"name": "HSE06 supercell at one k-point, with the atoms held where r²SCAN left them after a search in PBEsol, and corrected for its size", "program": "VASP 6.6.1, with our DFT code for the band gap and the permittivities, and pydefect 0.10.1 for the correction"}, "notes": ["Only the nearest neighbours are listed, so longer bonds may be left out.", "In such a compound of Mo, HSE06's gap may be too wide as well as too narrow, and the levels' depths err with it.", "The remaining notes are on the crystal's structure and ground state.", "r²SCAN puts Cu's and Ag's filled d levels too high, so such a compound's gap is typically 0.8 to 1.5 eV too narrow, and can close."], "caution": "Some of these results are doubtful; see the notes after them.", "structure": {"cell": {"a": 6.07, "b": 7.523, "c": 7.672, "alpha": 111.51, "beta": 92.5, "gamma": 113.14}, "sites": [["Ag", "2i", 0.2061, 0.2135, 0.2255], ["Ag", "2i", 0.2266, 0.7286, 0.5428], ["Mo", "2i", 0.2408, 0.7295, 0.0433], ["Mo", "2i", 0.3293, 0.3247, 0.7472], ["O", "2i", 0.075, 0.3789, 0.8928], ["O", "2i", 0.1388, 0.7502, 0.8383], ["O", "2i", 0.1669, 0.0537, 0.6667], ["O", "2i", 0.2501, 0.3902, 0.5647], ["O", "2i", 0.3571, 0.6409, 0.2682], ["O", "2i", 0.374, 0.9904, 0.2174], ["O", "2i", 0.4955, 0.3347, 0.0329]], "relaxed_in": "r²SCAN", "starting_structure": "a measured one from the Crystallography Open Database"}, "values": {"host_band_gap_eV": 3.08, "stable_charges": [1, 0], "transition_levels": [{"charges": "+1/0", "above_valence_band_eV": 2.06, "below_conduction_band_eV": 1.03}]}, "ground_state": {"method": "r²SCAN", "program": "our DFT code", "energy_above_hull_meV_per_atom": 0, "magnetic_order": "none"}, "notes_on_the_results": {"notes": ["Charges from +1 to −1 were calculated, in a supercell of 88 atoms whose images lie 10.0 Å apart. There, at one mean-value k-point, away from Γ, VASP relaxed twelve defect structures with PBEsol, and then, with r²SCAN, the best at each charge that the defect held. A relaxation stops, often at its first step in the second functional, once it is predicted to gain under 4 meV more in the first or 8 meV in the second, and that gain is counted. One that runs out of steps may have up to 50 meV left. The size correction (after Kumagai and Oba) uses a static permittivity of 10 to 24 by axis. Of three sites it is on the one that is lowest at a charge of +1, by 0.16 and 1.39 eV in PBEsol. Its other charges were started only there, and on another site its levels may differ. Of the seven sites that O has, only three were calculated.", "VASP then ran HSE06 on two of the defect's structures and on the perfect cell, with the atoms held. Those are the states that were stable in r²SCAN or might become so, and the hybrid hasn't tested any other charge. The valence-band top is the perfect cell's highest level, moved by r²SCAN's step from its k-point to the true top, and the gap of 3.1 eV is HSE06's by our DFT code.", "As the Fermi level rises through the gap, the defect's charge goes from +1 to 0. (+1/0) lies 2.06 eV above the valence-band top and 1.03 eV below the conduction-band bottom. No negative state was found to be stable in the gap.", "Counting from the valence-band top, the study from r²SCAN's energies, in the same gap, has (+1/0) at 2.19 eV.", "At a charge of +1, it has 1 Mo at 2.32 Å and 2 Ag at 2.65 to 2.80 Å, where O had 1 Mo at 1.72 Å and 2 Ag at 2.46 to 2.77 Å. At a charge of 0, with one unpaired electron and 77% of the atoms' spin on one Mo, it has 1 Mo at 2.34 Å, 2 Ag at 2.60 to 2.79 Å and 1 O at 2.83 Å, where O had 1 Mo at 1.72 Å, 2 Ag at 2.46 to 2.77 Å and 1 O at 2.84 Å, and lies 0.3 Å off the site.", "At a charge of +1, HSE06 leaves a force of 0.7 eV/Å, net of any in the perfect cell, on an atom, so that state might gain up to some tenths of an eV by relaxing.", "At a charge of −1 the extra electrons spread widely from each of the search's usual starting structures that settled in PBEsol, whose conduction band lies too low. So three distorted starting structures were relaxed again at a k-point where that band lies 0.22 eV higher. The lowest structure that kept those electrons localised gave no such state back at the usual k-point, with its atoms held. A DX centre isn't ruled out.", "Another form of this crystal is 2 meV per atom lower, so this one may be unstable to a distortion that this supercell can't hold."], "on_the_method": {"known_error": "Twenty donors' levels were 0.13 eV from measured ones on average, but the eight deeper than 0.1 eV were 0.3 off and the worst 1.2."}}, "run_times": {"this_property": ["Our DFT code, r²SCAN single point (22 atoms, 36 k-points): 15 s on 4 vCPUs (AMD EPYC).", "Our DFT code, HSE06 single point with band energies (22 atoms, 36 k-points, bands at 2 k-points): 2.8 min on 16 vCPUs (AMD EPYC).", "Our DFT code, r²SCAN single point with band energies (22 atoms, 64 k-points, bands at 4 k-points): 10 s on 16 vCPUs (AMD EPYC).", "Our DFT code, r²SCAN DFPT Γ-point phonons, permittivity and Born charges with their ground state (22 atoms, 64 k-points, further k-points of its own for the field's response): 92 s on 16 vCPUs (AMD EPYC).", "pydefect, finite-size charge corrections, 14 runs: 2 to 4 s each on 4 vCPUs (AMD EPYC), summing to 48 s.", "Its runs, timed or not, include those on the perfect crystal, and the semilocal search for the defect's structures."]}}